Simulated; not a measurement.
{"formula": "C10H8CaO11Zn", "space_group": "P2/c", "property": "band gap under pressure", "method": {"name": "r²SCAN+rVV10, from cells of slightly less and more volume with the shape and atoms relaxed, at 0 K", "program": "dft", "known_error": "In our tests of r²SCAN on nine mostly stiff crystals without moments, the gap's dE/d ln V was on average 1.0 eV from the measured one and its dE/dP 7 meV per GPa, though a soft crystal's error per GPa can be many times that."}, "notes": ["The remaining notes are on the crystal's structure and ground state.", "The gap in r²SCAN+rVV10 is typically 20 to 30% too narrow, by our tests."], "caution": "Some of these results are doubtful; see the notes after them.", "values": {"gap_slope_with_pressure_meV_per_GPa": -21.9, "gap_slope_with_log_volume_eV": 0.86, "least_direct_gap_slope_with_log_volume_eV": 0.79, "hydrostatic_bulk_modulus_GPa": 39.0}, "structure": {"cell": {"a": 6.054, "b": 9.637, "c": 11.34, "beta": 115.59}, "sites": [["Ca", "2e", 0, 0.0126, 0.25], ["Zn", "2f", 0.5, 0.2595, 0.25], ["H", "4g", 0.258, 0.3953, 0.9046], ["H", "4g", 0.3609, 0.3794, 0.7132], ["H", "4g", 0.4638, 0.1545, 0.8363], ["H", "4g", 0.4502, 0.0091, 0.6025], ["C", "4g", 0.0354, 0.3556, 0.0059], ["C", "4g", 0.0838, 0.2021, 0.0073], ["C", "4g", 0.1107, 0.4166, 0.4405], ["C", "4g", 0.1433, 0.4401, 0.9463], ["C", "4g", 0.2337, 0.3304, 0.3777], ["O", "2f", 0.5, 0.6822, 0.25], ["O", "4g", 0.0282, 0.1377, 0.5955], ["O", "4g", 0.2173, 0.2013, 0.3787], ["O", "4g", 0.2497, 0.1487, 0.1122], ["O", "4g", 0.3517, 0.3947, 0.3247], ["O", "4g", 0.4081, 0.07, 0.8615]], "relaxed_in": "r²SCAN+rVV10", "starting_structure": "a measured one from the Crystallography Open Database"}, "ground_state": {"method": "r²SCAN+rVV10", "program": "dft", "energy_above_hull_meV_per_atom": 121, "band_gap_eV": 3.05, "magnetic_order": "none"}, "notes_on_the_results": {"notes": ["With 2% less and more volume (steps of 0.02 in ln V), and the shape and atoms relaxed, the pressure changes by +0.83 and −0.73 GPa, which is a bulk modulus of 39.0 GPa. Each 1% of volume changes a by 0.53%, b by 0.20% and c by 0.14%, and the angles too.", "The r²SCAN+rVV10 gap changes by −18 meV when squeezed and by +17 meV when stretched, so dE/d ln V is 0.86 eV and dE/dP is −21.9 meV per GPa.", "The least direct gap changes by −17 meV when squeezed and by +15 meV when stretched, so its dE/d ln V is 0.79 eV and its dE/dP is −20.4 meV per GPa.", "Its elastic constants didn't settle whether the structure is mechanically stable, and these results are for it with its symmetry kept.", "A slope of under 1 eV in the volume is within the method's error, so even its sign is unsure."]}, "run_times": {"this_property": ["r²SCAN+rVV10 relaxation in a fixed cell, 7 runs (62 atoms, 72 k-points): from 22 s (1 step) to 91 s (9 steps) on 16 vCPUs (AMD EPYC), summing to 6.3 min.", "r²SCAN+rVV10 single point with band energies, 3 runs (62 atoms, 16 k-points, bands at 73 k-points): 32 to 36 s each on 16 vCPUs (AMD EPYC), summing to 1.7 min.", "Together these used 2.1 vCPU-hours."]}}